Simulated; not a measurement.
{"formula": "CsTl2MnCl5", "space_group": "I4/mcm", "property": "effective masses", "method": {"name": "r²SCAN+U+rVV10 without spin–orbit coupling or phonons, as the bare bands' conductivity masses, averaged over each edge's carriers at 300 K", "program": "The DFT code and BoltzTraP2 26.3.1", "known_error": "We have no test on magnets, whose masses depend strongly on the functional and the U."}, "notes": ["A carrier's mass is the harmonic mean over directions.", "The distance to the next band is the least at one k-point, among the states within 0.1 eV of the edge.", "Spin–orbit coupling on its heavy atoms can change the masses markedly.", "Spin–orbit coupling splits a degenerate valence top, and can make the holes' density-of-states mass lighter.", "The moments are held in their order, which a real crystal may have lost at 300 K. Another order, even of nearly the same energy, can halve or double a heavy mass.", "These masses can depend strongly on the U, and with the same U two codes differed by a quarter in one of our tests. Real carriers in such a crystal may hop as small polarons, which are left out.", "Coordinates of k are in the reciprocal axes of the conventional cell.", "The remaining notes are on the crystal's structure and ground state.", "In our tests on five chlorides and bromides, the gap in r²SCAN with a U was up to 1.5 eV too narrow.", "With spin–orbit coupling a gap in r²SCAN+U+rVV10 is usually too narrow, so it needn't be nearer the real one than the gap without.", "r²SCAN+U+rVV10 can choose the wrong magnetic order, or give one to a crystal that really has none."], "structure": {"cell": {"a": 8.507, "c": 14.667}, "sites": [["Cs", "4a", 0, 0, 0.25], ["Tl", "8h", 0.1601, 0.6601, 0], ["Mn", "4b", 0, 0.5, 0.25], ["Cl", "4c", 0, 0, 0], ["Cl", "16l", 0.1526, 0.6526, 0.3508]], "relaxed_in": "r²SCAN+U+rVV10 (U = 1.7 eV on Mn)", "starting_structure": "a calculated one from the Alexandria database"}, "values": {"electron_mass_mₑ": 0.85, "electron_masses_by_direction_mₑ": {"in the ab plane": 0.69, "along c": 1.6}, "electron_density_of_states_mass_mₑ": 0.84, "effective_density_of_conduction_states_at_300_K_per_cm3": 1.9e+19, "conduction_bottom_at": "zone-boundary point k = (0, 0, 1)", "distance_to_the_next_conduction_band_of_its_spin_eV": 0.25, "hole_mass_mₑ": 1.4, "hole_masses_by_direction_mₑ": {"in the ab plane": 0.93, "along c": 26}, "hole_density_of_states_mass_mₑ": 4.7, "effective_density_of_valence_states_at_300_K_per_cm3": 2.6e+20, "valence_top_at": "zone-boundary point k = (0, 0, 1)", "distance_to_the_next_valence_band_of_its_spin_eV": 0.0}, "ground_state": {"method": "r²SCAN+U+rVV10", "program": "dft", "energy_above_hull_meV_per_atom": 27, "magnetic_order": "antiferromagnetic"}, "notes_on_the_results": {"notes": ["Two bands of one spin meet at the valence top, to within 5 meV."]}, "run_times": {"this_property": ["r²SCAN+U+rVV10 single point with band energies, 7 runs (18 atoms, 75 k-points, spin-polarised): from 9 s (bands at 1 k-point) to 4.8 min (bands at 320 k-points) on 16 vCPUs, summing to 12 min.", "BoltzTraP2, band interpolation and Boltzmann transport (18 atoms, 10 bands, 479 irreducible k-points): 9 s on 4 vCPUs (AMD EPYC).", "Together these used 3.3 vCPU-hours."]}}